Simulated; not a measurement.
{"formula": "InTeSe", "space_group": "P2_1/c", "property": "electric field gradients and quadrupole couplings", "method": {"name": "r²SCAN+rVV10", "program": "dft", "known_error": "In our tests on 74 crystals, 83 quadrupole couplings of various elements lay typically 10% from the measured ones, and within 25% four times in five, though small ones can be far off."}, "notes": ["The gradients are for atoms at rest. Vzz is the tensor's principal value of largest size. A coupling is the size of eQVzz/h, for the isotope's tabulated quadrupole moment Q (Stone, IAEA, INDC(NDS)-0833, 2021).", "Spin–orbit coupling is left out, which can move the gradients at and beside In and Te. In our tests it moved some heavy elements' by next to nothing, and Bi's in Bi₂Se₃ by over half.", "The remaining notes are on the crystal's structure and ground state.", "Without spin–orbit coupling, a narrow gap in r²SCAN+rVV10 of a compound of Sb, Te, Hg or Tl can be too wide as well as too narrow."], "values": {"sites": {"In": {"Vzz_1e21_V_per_m2": -8.9, "asymmetry": 0.7, "Vzz_axis": "at 82° to its shortest bond (to Se)", "isotope": "115In", "quadrupole_coupling_size_MHz": 166, "highest_NQR_line_MHz": 26.6}, "Te": {"Vzz_1e21_V_per_m2": -34.9, "asymmetry": 0.11}, "Se": {"Vzz_1e21_V_per_m2": 30.4, "asymmetry": 0.6}}}, "structure": {"cell": {"a": 8.142, "b": 6.38, "c": 7.414, "beta": 107.22}, "sites": [["In", "4e", 0.1875, 0.159, 0.3659], ["Te", "4e", 0.357, 0.0284, 0.7305], ["Se", "4e", 0.0991, 0.6417, 0.6013]], "relaxed_in": "r²SCAN+rVV10", "starting_structure": "a calculated one from the Alexandria database"}, "ground_state": {"method": "r²SCAN+rVV10", "program": "dft", "energy_above_hull_meV_per_atom": 105, "magnetic_order": "none"}, "notes_on_the_results": {"notes": ["By Löwdin's projections, In's p orbital along the axis of Vzz holds 0.60 electrons, and the two across it 0.52 each on average. These counts move charge from anions to cations, so they compare only between sites with like neighbours, and to about 0.03 electron. In our tests an imbalance of under 0.2 electron followed the gradient poorly."]}, "run_times": {"this_property": ["r²SCAN+rVV10 single point with electric field gradients (12 atoms, 120 k-points): 14 s on 16 vCPUs (AMD EPYC).", "r²SCAN+rVV10 single point (12 atoms, 120 k-points): 14 s on 16 vCPUs (AMD EPYC).", "Together these used 7.5 vCPU-minutes."]}}